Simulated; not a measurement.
{"formula": "CsTi2Cl7", "space_group": "P2/c", "property": "magnetic ground state among collinear orders", "method": {"name": "r²SCAN+U+rVV10 (U = 1.4 eV on Ti)", "program": "dft", "known_error": "On oxides and halides with a U in our tests, it told rightly whether a magnet has a net moment or is an antiferromagnet in 158 of 184, missed measured ordered moments by 0.3 μB on average, and gave an order to 10 of 11 that really have none. Its competing phases and elements may have used one too. Put on one zero, their energies agreed within 0.13 meV per atom in nine of ten, but about one magnetic run in fifty ended in another state."}, "notes": ["The moments are spins alone, and a site's is that within a sphere whose radius is about 0.4 of its atom's shortest bond.", "In our tests on five chlorides and bromides, the gap in r²SCAN with a U was up to 1.5 eV too narrow.", "A U can give moments to a compound with one d electron that really has none, as it does the metal SrVO₃, and VO₂, whose ions really pair."], "caution": "Some of these results are doubtful; see the notes after them.", "values": {"magnetic_order": "antiferromagnetic", "kind_of_order_is_decided_in_this_method": false, "net_moment_μB_per_formula_unit": 0.0, "site_moments_μB": {"Ti": [0.79, -0.79]}, "list_of_orders": [{"order": "spins opposed in none of the Ti–Ti pairs at 3.62 Å, none at 3.77 Å and all at 6.79 Å", "energy_meV_per_magnetic_atom": 0.0}, {"order": "parallel spins", "energy_meV_per_magnetic_atom": 0}, {"order": "the ground state's order (spins opposed in all of the Ti–Ti pairs at 3.62 Å, none at 3.77 Å and none at 6.79 Å)", "energy_meV_per_magnetic_atom": 0.4}, {"order": "spins opposed in all of the Ti–Ti pairs at 3.62 Å, none at 3.77 Å and all at 6.79 Å", "energy_meV_per_magnetic_atom": 0.4}]}, "structure": {"cell": {"a": 6.916, "b": 6.232, "c": 12.014, "beta": 92.28}, "sites": [["Cs", "2e", 0, 0.1239, 0.25], ["Ti", "4g", 0.4281, 0.2593, 0.5683], ["Cl", "2f", 0.5, 0.9217, 0.25], ["Cl", "4g", 0.1356, 0.377, 0.6237], ["Cl", "4g", 0.2746, 0.0821, 0.9972], ["Cl", "4g", 0.383, 0.4245, 0.3822]], "relaxed_in": "r²SCAN+U+rVV10 (U = 1.4 eV on Ti)", "starting_structure": "a measured one from the Crystallography Open Database"}, "ground_state": {"method": "r²SCAN+U+rVV10", "program": "dft", "energy_above_hull_meV_per_atom": 0}, "notes_on_the_results": {"notes": ["The lowest orders lie so close that the rougher and the final runs rank them differently, so the kind of order isn't decided.", "By their coarse meshes of k-points, the list's energies can be several meV off.", "Spins are opposed in all of the Ti–Ti pairs at 3.58 Å and in none at 3.78 Å.", "This is the lowest state found from 21 collinear starts. The list's distances and energies, per Ti, are from rougher runs with fewer k-points, on the structure relaxed from parallel spins. With the two compared states relaxed and with the full k-points, this state lies 1.1 meV per Ti below parallel spins. The order that is lowest in the list has no final run to set against this one, so the pattern of the opposed spins is in doubt. The list leaves out further states, from +0.6 up.", "The electrons with a U may settle in several states, and this is the lowest that a search found in this cell."]}}